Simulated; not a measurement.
{"formula": "Cs3RbTh2Te6", "space_group": "C2/m", "property": "Bader charges", "method": {"name": "r²SCAN+rVV10, with Bader's analysis of the density", "program": "our DFT code", "known_error": "In our tests on over 100 crystals, our DFT code's and VASP's mean charges of an element differed by 0.01 e in the median, and by about 0.3 e at most, in perchlorates, where our DFT code's match a calculation with all the electrons."}, "notes": ["A Bader charge is not an oxidation state: in a salt it's usually smaller, and in an alloy it also counts how the atoms share the space.", "Our own script averages the atoms' charges, and gives any maximum of the density on a bond between two like atoms of a non-metal or metalloid to those atoms.", "The values leave out spin–orbit coupling.", "The remaining notes are on the crystal's structure and ground state.", "The gap in r²SCAN+rVV10 is typically 20 to 30% too narrow, by our tests.", "With spin–orbit coupling a gap in r²SCAN+rVV10 is usually too narrow, so it needn't be nearer the real one than the gap without."], "values": {"mean_charges_e": {"Cs": 0.77, "Rb": 0.77, "Th": 2.06, "Te": -1.2}, "mean_basin_volumes_Å3": {"Cs": 42.1, "Rb": 29.2, "Th": 24.9, "Te": 53.8}}, "structure": {"cell": {"a": 22.351, "b": 4.712, "c": 10.574, "beta": 107.67}, "sites": [["Cs", "2a", 0, 0, 0], ["Cs", "4i", 0.3475, 0, 0.6694], ["Rb", "2c", 0, 0, 0.5], ["Th", "4i", 0.3325, 0, 0.1675], ["Te", "4i", 0.1749, 0, 0.6388], ["Te", "4i", 0.1801, 0, 0.0487], ["Te", "4i", 0.4717, 0, 0.2397]], "relaxed_in": "r²SCAN+rVV10", "starting_structure": "a calculated one from the Alexandria database"}, "ground_state": {"method": "r²SCAN+rVV10", "program": "our DFT code", "energy_above_hull_meV_per_atom": 16, "magnetic_order": "none"}, "run_times": {"this_property": ["Our DFT code, r²SCAN+rVV10 single point with Bader charges (12 atoms, 80 k-points): 14 s on 16 vCPUs (AMD EPYC)."]}}